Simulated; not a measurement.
{"formula": "SbOF3", "space_group": "Immm", "property": "relaxed structure and formation energy", "method": {"name": "r²SCAN+rVV10", "program": "dft", "known_error": "On layered crystals in our tests, it missed measured formation enthalpies by 0.08 eV per atom and volumes by 1.9% on average; but in 131 F-rich crystals, r²SCAN+rVV10, mostly without a U, made every volume smaller than the measured one, by 6% on average. Its competing phases and elements may have used any of our builds. Put on one zero, their energies agreed within 0.13 meV per atom in nine of ten, but about one magnetic run in fifty ended in another state."}, "notes": ["A learned potential took the relaxation's first steps, and DFT finished it. No distortion of lower symmetry was looked for, except any that an order of spins or orbitals brings, so the crystal may be unstable against one.", "The values with spin–orbit coupling rest on a further run, with no atom moved. All the others leave it out.", "The hull is built from a list of measured and predicted phases of these elements, in the same method. Most of those were relaxed by a learned potential and then loosely by DFT, which in a few left the potential's cell as it was.", "A label such as F1 counts that element's sites, in the structure's order.", "The formation energy is relative to rhombohedral Sb, O₂ molecules and F₂ molecules.", "The relaxed crystal is itself among the listed phases, one from the Materials Project.", "The gap of a halide in r²SCAN+rVV10 is typically 25 to 35% too narrow, by our tests."], "values": {"formation_energy_eV_per_atom": -2.142, "energy_above_hull_meV_per_atom": 37, "cohesive_energy_eV_per_atom": 3.8, "band_gap_eV": 2.53, "gap_is_direct": false, "least_direct_gap_eV": 3.03, "density_g_per_cm3": 5.21, "volume_Å3_per_atom": 12.41, "magnetic_order": "none", "formation_energy_with_spin_orbit_eV_per_atom": -2.134, "band_gap_with_spin_orbit_eV": 2.54, "least_direct_gap_with_spin_orbit_eV": 3.04, "dimensions_of_bonding": 2, "is_polar": false, "nearest_neighbours_Å": {"Sb–F": 1.87, "Sb–O": 1.87}, "neighbours": {"Sb": "4 F (2 at 1.87 and 2 at 2.03 Å) and 2 O at 1.87 Å [SbF₄O₂ octahedron]", "O": "2 Sb at 1.87 Å (180° apart)", "F1": "2 Sb at 2.03 Å (180° apart)", "F2": "1 Sb at 1.87 Å"}, "shortest_distances_of_other_pairs_Å": {"Sb–Sb": 3.75}, "lowest_mixture_of_other_formulas": [{"formula": "SbF5", "space_group": "I4/m", "share_of_atoms": 0.6, "formation_energy_eV_per_atom": -2.438, "structure_is_by_analogy": true}, {"formula": "SbO2F", "space_group": "P2_1/c", "share_of_atoms": 0.4, "formation_energy_eV_per_atom": -1.791, "structure_is_from": "our own calculations"}], "energy_above_that_mixture_meV_per_atom": 37}, "structure": {"cell": {"a": 3.748, "b": 4.066, "c": 8.143}, "sites": [["Sb", "2a", 0, 0, 0], ["O", "2b", 0, 0.5, 0.5], ["F", "2d", 0.5, 0, 0.5], ["F", "4i", 0, 0, 0.2293]], "relaxed_in": "r²SCAN+rVV10", "before_relaxation": {"source": "a calculated one from the Materials Project", "space_group": "Immm", "cell": {"a": 3.806, "b": 4.138, "c": 9.03}, "sites": [["Sb", "2a", 0, 0, 0], ["O", "2b", 0, 0.5, 0.5], ["F", "2d", 0.5, 0, 0.5], ["F", "4i", 0, 0, 0.2093]]}}, "notes_on_the_results": {"notes": ["Through its 2 O and 4 F, Sb shares corners with 4 Sb (Sb–O/F–Sb 180°).", "The strongest bonds, judged by their lengths, form layers, and the shortest contact between those is F–F at 2.79 Å.", "Another structure of this formula, one built by analogy with a form of IOF₃, in space group P2_12_12_1, whose strongest bonds, judged by their lengths, form a three-dimensional network, lies 31 meV per atom below the crystal. That structure has a formation energy of −2.173 eV per atom and 12.8 Å³ per atom, and is listed with 20 atoms in its primitive cell. On its own mesh of k-points, that structure's gap is 3.0 eV in r²SCAN+rVV10.", "No moments survive from a start with parallel spins.", "The band gap is indirect, from the zone-boundary point k = (0.5, 0, 0.5) to Γ. The least direct gap lies at Γ. Here k is in the reciprocal axes of the conventional cell."]}, "run_times": {"relaxation_and_ground_state": ["The learned potential PET-MAD, first guess at the structure, which DFT may not use (5 atoms): 13 s on 4 vCPUs (AMD EPYC).", "r²SCAN+rVV10 single point, 2 runs (5 atoms): 4 s (128 k-points, spin-polarised) and 6 s (96 k-points) on 4 vCPUs.", "r²SCAN+rVV10 relaxation (5 atoms, 128 k-points, 7 steps): 6 s on 4 vCPUs (AMD EPYC).", "r²SCAN+rVV10 relaxation (5 atoms, 600 k-points, 2 steps): 4 s on 16 vCPUs (Intel Xeon).", "r²SCAN+rVV10 single point with band energies, 2 runs (5 atoms, 128 k-points): 6 s (bands at 36 k-points) and 9 s (bands at 169 k-points) on 4 vCPUs (Intel Xeon).", "r²SCAN+rVV10+SOC single point with band energies (5 atoms, 96 k-points, bands at 11 k-points): 10 s on 4 vCPUs (Intel Xeon).", "Together these used 4.7 vCPU-minutes."]}}